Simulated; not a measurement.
{"formula": "Ba(OH)Br", "space_group": "Pnma", "property": "surface energy and band edges", "of": {"face": "(1 0 0)", "termination": "H, with Ba at 0.30 Å beneath it as cut"}, "method": {"name": "r²SCAN on a slab, with HSE06 for the band edges that are marked so", "program": "dft", "known_error": "In our tests on ten faces, ionisation energies were on average 0.4 eV off in HSE06 and 0.8 in r²SCAN, and up to 1.1 and 1.7 too low (MgO), and seven faces' affinities 0.3 and 0.4 eV off on average, and up to 0.9 and 1.2; the surface energy is untested."}, "notes": ["The band edges are the crystal's own, and leave out the face's states in the gap.", "The slab is bare and stoichiometric. A learned potential (PET-OMat) chose its cut and starting positions, from which r²SCAN relaxed it, with its middle held. A reconstruction may have been missed.", "The remaining notes are on the crystal's structure and ground state.", "The gap in r²SCAN is typically 20 to 30% too narrow, by our tests."], "values": {"surface_energy_J_per_m2": 0.33, "ionisation_energy_eV": 5.32, "electron_affinity_eV": 0.26, "ionisation_energy_hse06_eV": 5.92, "electron_affinity_hse06_eV": 0.17, "filled_surface_states_above_valence_top_eV": 0.13, "tensile_surface_stress_averaged_over_directions_N_per_m": 0.0, "outer_atoms_move_out_from_slab_middle_A": {"H": -0.43}}, "structure": {"cell": {"a": 7.606, "b": 4.391, "c": 10.523}, "sites": [["Ba", "4c", 0.1966, 0.25, 0.0919], ["O", "4c", 0.3612, 0.25, 0.4624], ["H", "4c", 0.2645, 0.25, 0.4032], ["Br", "4c", 0.4654, 0.25, 0.8227]], "relaxed_in": "r²SCAN", "starting_structure": "a calculated one from the Materials Project", "slab": {"atoms": 48, "thickness_A": 22.8, "surface_cell": {"a": 4.39, "b": 10.52, "gamma": 90.0}}}, "ground_state": {"method": "r²SCAN", "program": "dft", "energy_above_hull_meV_per_atom": 0, "magnetic_order": "none"}, "notes_on_the_results": {"notes": ["The cut breaks 13.0 Ba–Br (3.49 to 3.50 Å) bonds per nm², besides 8.7 H–Br (2.93 Å) contacts, for the two new faces together.", "Another cut of this face gives 0.42 J/m²."]}, "run_times": {"this_property": ["The learned potential PET-OMat, first guess at the structure, which DFT may not use (16 atoms): 8 s on 4 vCPUs (Intel Xeon).", "The learned potential PET-OMat, screening and relaxations of candidate slabs, 3 runs (at most 128 atoms): from 54 s (1 face) to 13 min (13 faces) on 16 vCPUs (AMD EPYC), summing to 16 min.", "r²SCAN relaxation in a fixed cell, 7 runs (cell with vacuum): from 16 s (32 atoms, 8 k-points, 6 steps) to 74 s (32 atoms, 8 k-points, 8 steps) on 16 vCPUs, summing to 3.5 min.", "r²SCAN relaxation in a fixed cell (16 atoms, 12 k-points, cell with vacuum, 5 steps): 18 s on 4 vCPUs (AMD EPYC).", "r²SCAN single point, 4 runs (10 k-points, cell with vacuum): from 15 s (48 atoms) to 24 s (32 atoms) on 16 vCPUs, summing to 76 s.", "r²SCAN single point, 11 runs: from 6 s (16 atoms, 40 k-points) to 26 s (32 atoms, 10 k-points, cell with vacuum) on 4 vCPUs (AMD EPYC), summing to 2.3 min.", "r²SCAN single point with band energies, 4 runs (cell with vacuum): from 30 s to 59 s (both of those: 48 atoms, 10 k-points, bands at 21 k-points) on 16 vCPUs, summing to 2.9 min.", "r²SCAN single point with band energies, 2 runs (16 atoms, bands at 1 k-point): 5 s (20 k-points) and 6 s (30 k-points) on 4 vCPUs (AMD EPYC).", "HSE06 single point, 5 runs: from 12 s (16 atoms, 20 k-points) to 79 s (32 atoms, 6 k-points, cell with vacuum) on 16 vCPUs, summing to 2.6 min.", "Together these used 7.2 vCPU-hours.", "These runs were for 4 cuts of its faces together."]}}